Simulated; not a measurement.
{"formula": "K4ZnAs2", "space_group": "R-3m", "property": "point defect", "of": {"defect": "Zn on K's site", "site": ["K", "6c", 0, 0, 0.3829]}, "method": {"name": "r²SCAN+rVV10 supercell at one k-point, searched from several starting structures in PBEsol, corrected for its size, and set against HSE06's band edges", "program": "VASP 6.6.1, with our DFT code for the band edges and the permittivity, and pydefect 0.10.1 for the correction"}, "notes": ["Only the nearest neighbours are listed, so longer bonds may be left out.", "The remaining notes are on the crystal's structure and ground state.", "The gap in r²SCAN+rVV10 is typically 20 to 30% too narrow, by our tests."], "caution": "Some of these results are doubtful; see the notes after them.", "values": {"host_band_gap_eV": 1.43, "stable_charges": [1, 0], "further_charges_may_be_stable": true, "transition_levels": [{"charges": "+1/0", "above_valence_band_eV": null, "below_conduction_band_eV": null}], "formation_energy_with_fermi_level_at_valence_band_top_eV": {"+1": null, "0": null, "-1": 3.1}, "formation_energy_with_fermi_level_in_mid_gap_eV": 1.46, "growth_for_these_energies": {"favours_the_defect": "most", "chemical_potentials_from_elements_at_0_K_eV": {"Zn": -0.09, "K": -0.27}, "in_equilibrium_with": ["solid KZnAs from the Materials Project", "solid KZn₁₃ from the Materials Project"]}, "opposite_growth": {"chemical_potentials_from_elements_at_0_K_eV": {"Zn": -0.89, "K": -0.32}, "in_equilibrium_with": ["solid K₃As from the Materials Project", "solid K₅As₄ from the Materials Project"], "adds_to_formation_energy_eV": 0.75}, "unpaired_electrons": {"+1": 0, "0": 1}}, "structure": {"cell": {"a": 5.69, "c": 26.706}, "sites": [["K", "6c", 0, 0, 0.2085], ["K", "6c", 0, 0, 0.3829], ["Zn", "3a", 0, 0, 0], ["As", "6c", 0, 0, 0.0854]], "relaxed_in": "r²SCAN+rVV10", "starting_structure": "a measured one from the Crystallography Open Database"}, "ground_state": {"method": "r²SCAN+rVV10", "program": "our DFT code", "energy_above_hull_meV_per_atom": 0, "magnetic_order": "none"}, "notes_on_the_results": {"notes": ["Charges from +1 to −1 were calculated, in a supercell of 56 atoms whose images lie 11.4 Å apart. There, at one mean-value k-point, away from Γ, VASP relaxed a range of defect structures with PBEsol, and then, with r²SCAN+rVV10, the best at each charge that the defect held. A relaxation stops, often at its first step in the second functional, once it is predicted to gain under 4 meV more in the first or 8 meV in the second, and that gain is counted. One that runs out of steps may have up to 50 meV left. The size correction (after Kumagai and Oba) uses a static permittivity of 6.4 to 10.3 by axis. Of two sites it is on the one that is lowest at a charge of +1, by 0.21 eV in PBEsol. Its other charges were started only there, and on another site its levels may differ.", "Aligned by the mean electrostatic potential, HSE06's valence-band top lies 0.21 eV below r²SCAN+rVV10's, and its conduction-band bottom 0.13 eV above r²SCAN+rVV10's, whose gap is 1.09 eV with the supercell's settings. Unless it is said below, a deep level stays put while those edges move, so its depth changes by that edge's shift.", "It isn't known whether the defect can turn negative.", "At a charge of +1, it has 2 As at 2.36 Å, 3 K at 3.19 to 4.05 Å and 2 Zn at 3.29 Å, where K had 3 As at 3.42 Å, 3 Zn at 3.54 Å and 3 K at 3.85 Å (of which 1 Zn is now 4.88 Å away and 1 As is now 4.87 Å away), and lies 1.2 Å off the site. At a charge of 0 the defect has the localised electron. 26% of its orbital is on one Zn, with 28% in all on two As nearby. The Zn's 2 bonds to As, of 2.36 Å, lengthen by 0.17 Å. The angle between those two bonds closes from 155° to 134°.", "At a charge of −1 it or the atoms near it can rearrange, but the best such structure that was found misses being stable by 0.16 eV where it comes nearest: it has 3 Zn at 2.91 to 3.20 Å and 6 K at 3.63 to 4.01 Å, where K had 3 As at 3.42 Å, 3 Zn at 3.54 Å and 3 K at 3.85 Å (of which 1 K is now 4.12 Å away and 3 As are now 3.75 to 3.94 Å away), and lies 0.9 Å off the site.", "Its structures include those of a second search, for the crystal's doping limits, which chooses its own starting structures and charges. That search found the best at a charge of +1. Each of those new best structures, as PBEsol had it, was also relaxed at the charges beside its own, which gave a new or lower structure at a charge of 0. Such a structure was kept in place of the first search's only if r²SCAN+rVV10 put it over 0.05 eV lower, both with and without the size correction and the band edges' moves. As a check, the structure that traps the electron was relaxed in r²SCAN+rVV10 without it, at a charge of +1. It ended level with the state that is counted.", "At a charge of 0 the electron is loosely trapped. In our tests such ones came out up to 1.1 eV deeper than in HSE06, so that charge's energy and levels aren't settled.", "These numbers aren't settled, and are only for information. With the Fermi level at the valence-band top, the formation energy came out at 1.51 eV at a charge of 0. A localised carrier's energy is from an orbital of the distorted cell without it, and moves with its band edge from r²SCAN to HSE06.", "At one or more charges, the potentials at the distant atoms, on which the correction for the supercell's size is aligned, disagree among themselves. So that correction is unusually uncertain there, and the values that it's likeliest to spoil aren't given."], "on_the_method": {"known_error": "This sort of defect wasn't checked systematically, but donors' levels deeper than 0.1 eV were 0.4 eV from measured ones on average, and anion vacancies' 0.6 eV; formation energies were 0.5 eV off for Schottky and Frenkel pairs, nearly all in halides, and a like calculation of neutral oxygen vacancies was 0.8 eV off."}}, "run_times": {"this_property": ["Our DFT code, r²SCAN single point, 2 runs (7 atoms): 5 s (32 k-points) and 8 s (196 k-points) on 4 vCPUs (AMD EPYC).", "Our DFT code, r²SCAN single point with band energies, 3 runs (7 atoms, 32 k-points): from 6 s (bands at 12 k-points) to 10 s (bands at 47 k-points) on 4 vCPUs (AMD EPYC), summing to 23 s.", "Our DFT code, HSE06 single point (7 atoms, 64 k-points): 46 s on 16 vCPUs (AMD EPYC).", "Our DFT code, r²SCAN single point with band energies (7 atoms, 108 k-points, bands at 4 k-points): 6 s on 4 vCPUs (AMD EPYC).", "Our DFT code, r²SCAN DFPT Γ-point phonons, permittivity and Born charges with their ground state (7 atoms, 108 k-points, further k-points of its own for the field's response): 30 s on 16 vCPUs (AMD EPYC).", "pydefect, finite-size charge corrections, 23 runs: 2 to 6 s each on 4 vCPUs, summing to 64 s.", "A calculation may also rest on runs that weren't added for it.", "Its runs, timed or not, include those on the perfect crystal, and any on an element, but not those behind its hull of competing phases."]}}